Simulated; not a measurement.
{"formula": "Ba2CaTe3", "space_group": "P-3m1", "property": "surface energy and band edges", "of": {"face": "(1 0 -1 1)", "termination": "half a plane of Ca, with Te at 0.74 Å beneath it as cut"}, "method": {"name": "r²SCAN+rVV10 on a slab, with HSE06 for the band edges that are marked so", "program": "dft", "known_error": "In our tests on ten faces, ionisation energies were on average 0.4 eV off in HSE06 and 0.8 in r²SCAN, and up to 1.1 and 1.7 too low (MgO), and seven faces' affinities 0.3 and 0.4 eV off on average, and up to 0.9 and 1.2; the surface energy is untested."}, "notes": ["The cut leaves half of one plane on each side, and a face that ends in a whole plane can have very different values.", "The cut breaks 6.7 Ba–Te (3.47 Å) and 5.0 Ca–Te (3.26 Å) bonds per nm², for the two new faces together.", "The slab is bare and stoichiometric. A learned potential (PET-OMat) chose its cut and starting positions, from which r²SCAN+rVV10 relaxed it, with its middle held. A reconstruction may have been missed.", "The remaining notes are on the crystal's structure and ground state.", "The gap in r²SCAN+rVV10 is typically 20 to 30% too narrow, by our tests.", "With spin–orbit coupling a gap in r²SCAN+rVV10 is usually too narrow, so it needn't be nearer the real one than the gap without."], "values": {"surface_energy_J_per_m2": 0.59, "ionisation_energy_eV": 4.37, "electron_affinity_eV": 2.58, "ionisation_energy_hse06_eV": 4.57, "electron_affinity_hse06_eV": 2.39, "gap_at_face_eV": 1.79, "tensile_surface_stress_averaged_over_directions_N_per_m": -0.2, "outer_atoms_move_out_from_slab_middle_A": {"Ca": -0.58}}, "structure": {"cell": {"a": 4.797, "c": 11.804}, "sites": [["Ba", "2d", "1/3", "2/3", 0.3227], ["Ca", "1a", 0, 0, 0], ["Te", "1b", 0, 0, 0.5], ["Te", "2d", "1/3", "2/3", 0.8551]], "relaxed_in": "r²SCAN+rVV10", "starting_structure": "a calculated one from the Open Quantum Materials Database", "slab": {"atoms": 72, "thickness_A": 23.5, "surface_cell": {"a": 9.59, "b": 12.74, "gamma": 79.1}}}, "ground_state": {"method": "r²SCAN+rVV10", "program": "dft", "energy_above_hull_meV_per_atom": 24, "magnetic_order": "none"}, "notes_on_the_results": {"notes": ["The values leave out spin–orbit coupling, which takes the crystal's gap from 1.79 to 1.55 eV, and can move both band edges.", "Another cut of this face gives 0.59 J/m²."]}, "run_times": {"this_property": ["The learned potential PET-OMat, first guess at the structure, which DFT may not use (6 atoms): 11 s on 4 vCPUs (AMD EPYC).", "The learned potential PET-OMat, screening and relaxations of candidate slabs, 3 runs (at most 128 atoms): from 41 s (1 face) to 2.3 min (13 faces) on 16 vCPUs, summing to 3.8 min.", "r²SCAN+rVV10 relaxation in a fixed cell, 10 runs (cell with vacuum): from 25 s (24 atoms, 8 k-points, 4 steps) to 2.2 min (72 atoms, 4 k-points, 5 steps) on 16 vCPUs (Intel Xeon), summing to 12 min.", "r²SCAN+rVV10 single point, 13 runs (cell with vacuum): from 19 s (24 atoms, 10 k-points) to 3.0 min (72 atoms, 6 k-points) on 16 vCPUs (Intel Xeon), summing to 11 min.", "r²SCAN+rVV10 single point, 6 runs: from 7 s (6 atoms, 60 k-points) to 38 s (24 atoms, 6 k-points, cell with vacuum) on 4 vCPUs (Intel Xeon), summing to 2.0 min.", "r²SCAN+rVV10 single point with band energies, 5 runs (cell with vacuum): from 74 s (36 atoms, 10 k-points, bands at 18 k-points) to 6.3 min (72 atoms, 6 k-points, bands at 14 k-points) on 16 vCPUs (Intel Xeon), summing to 16 min.", "r²SCAN+rVV10 single point with band energies, 2 runs (6 atoms, bands at 1 k-point): 7 s (36 k-points) and 8 s (50 k-points) on 4 vCPUs (Intel Xeon).", "HSE06 single point with band energies (6 atoms, 50 k-points, bands at 1 k-point): 18 s on 16 vCPUs (AMD EPYC).", "HSE06 single point, 5 runs (cell with vacuum): from 63 s (30 atoms, 3 k-points) to 4.0 min (48 atoms, 2 k-points) on 16 vCPUs (Intel Xeon), summing to 12 min.", "Together these used 15 vCPU-hours.", "These runs were for 5 cuts of its faces together."]}}